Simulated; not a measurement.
{"formula": "K3Bi3NpSe8", "space_group": "R-3m", "property": "relaxed structure and formation energy", "method": {"name": "r²SCAN+rVV10", "program": "dft", "known_error": "On compounds of Pa to Cm in our tests, with or without rVV10, it missed over 50 measured formation enthalpies by 0.07 to 0.08 eV per atom and 147 volumes by 2.2% on average."}, "notes": ["A learned potential took the relaxation's first steps, and DFT finished it. No distortion of lower symmetry was looked for, except any that an order of spins or orbitals brings, so the crystal may be unstable against one.", "The hull is built from a list of measured and predicted phases of these elements, in the same method. Most of those were relaxed by a learned potential and then loosely by DFT, which in a few left the potential's cell as it was.", "In our tests the cohesive energies of Th to Cm missed by up to 1 eV per atom.", "Without spin–orbit coupling, which lowers free atoms of Tl, Pb, Bi and Po, the cohesive energy is too high.", "A label such as Se1 counts that element's sites, in the structure's order.", "The formation energy is relative to bcc K, rhombohedral Bi, α-Np and trigonal Se.", "Our list of phases has no other structure of this formula, so none was compared.", "A partly filled 5f shell has several states in r²SCAN, and a calculation can end in one that is up to 0.1 eV per atom above the lowest, with another gap and another ranking of the magnetic orders.", "The moments on neptunium are the spins alone, without the orbital moment, which opposes the spin and is usually as large or larger. The real moments on neptunium, and their order, may be quite different, or they may vanish.", "Neptunium has no stable isotope, so this crystal is radioactive.", "r²SCAN+rVV10 can choose the wrong magnetic order, or give one to a crystal that really has none."], "caution": "Some of these results are doubtful; see the notes after them.", "values": {"formation_energy_eV_per_atom": -1.061, "energy_above_hull_meV_per_atom": 10, "cohesive_energy_eV_per_atom": 3.52, "band_gap_eV": 1.35, "gap_is_direct": false, "least_direct_gap_eV": 1.38, "density_g_per_cm3": 5.63, "volume_Å3_per_atom": 31.69, "magnetic_order": "antiferromagnetic", "kind_of_order_is_decided_in_this_method": false, "net_moment_μB_per_formula_unit": 0.0, "dimensions_of_bonding": 3, "is_polar": false, "nearest_neighbours_Å": {"Np–Se": 2.84, "Bi–Se": 2.95, "K–Se": 3.28}, "neighbours": {"K": "6 Se (2 at 3.28 and 4 at 3.30 Å) [KSe₆ octahedron, angles 76 to 104°]", "Bi": "6 Se at 2.95 Å [BiSe₆ octahedron, angles 85 to 95°]", "Np": "6 Se at 2.84 Å [NpSe₆ octahedron]", "Se1": "3 Bi at 2.95 Å and 3 K at 3.28 Å", "Se2": "1 Np at 2.84 Å, 2 Bi at 2.95 Å and 2 K at 3.30 Å"}, "lowest_mixture_of_other_formulas": [{"formula": "KBiSe2", "space_group": "R-3m", "share_of_atoms": 0.8, "formation_energy_eV_per_atom": -0.928}, {"formula": "NpSe2", "space_group": "Pbcm", "share_of_atoms": 0.2, "formation_energy_eV_per_atom": -1.643, "structure_is_by_analogy": true}], "energy_above_that_mixture_meV_per_atom": 10}, "structure": {"cell": {"a": 8.43, "c": 23.171}, "sites": [["K", "9d", 0.5, 0, 0.5], ["Bi", "9e", 0.5, 0, 0], ["Np", "3a", 0, 0, 0], ["Se", "6c", 0, 0, 0.2615], ["Se", "18h", 0.1611, 0.8389, 0.0689]], "relaxed_in": "r²SCAN+rVV10", "before_relaxation": {"source": "a calculated one from the Alexandria database", "space_group": "R-3m", "cell": {"a": 8.535, "c": 23.664}, "sites": [["K", "9d", 0.5, 0, 0.5], ["Bi", "9e", 0.5, 0, 0], ["Np", "3a", 0, 0, 0], ["Se", "6c", 0, 0, 0.2626], ["Se", "18h", 0.1601, 0.8399, 0.0673]]}}, "notes_on_the_results": {"notes": ["Through its 6 Se, Bi shares edges with 4 Bi and 2 Np. Through its 6 Se, Np shares edges with 6 Bi. That count leaves out K.", "The magnetic order is undecided, since the orders that were compared may have ended in different structures or states.", "Its gap is called direct or indirect in the zone of the magnetic cell, which is twice as large as the crystal's primitive cell and folds its bands. r²SCAN puts the filled 5f levels of neptunium too high and the empty ones too low, so the real gap may be much wider than r²SCAN's. The calculation leaves out spin–orbit coupling, which may narrow or close its gap. In our tests on 266 insulators with bismuth, it took 0.45 eV off the gap in the median, and up to 1.7.", "Its bands and formation energy have no values with spin–orbit coupling, since the further runs for that didn't find the crystal's gap again, even without the coupling. In r²SCAN+rVV10 their gaps are 1.03 eV with it and 1.26 eV without it, on their own k-mesh."]}, "run_times": {"relaxation_and_ground_state": ["The learned potential PET-OMat, first guess at the structure, which DFT may not use (15 atoms): 6 s on 4 vCPUs (AMD EPYC).", "r²SCAN+rVV10 single point, 4 runs (15 atoms, spin-polarised): from 85 s (25 k-points, light settings) to 2.1 min (25 k-points) on 4 vCPUs (Intel Xeon), summing to 6.7 min.", "r²SCAN+rVV10 single point, 6 runs (spin-polarised): from 24 s (30 atoms, 16 k-points, light settings) to 4.6 min (30 atoms, 64 k-points) on 16 vCPUs, summing to 9.0 min.", "r²SCAN+rVV10 relaxation, 2 runs (spin-polarised): 61 s (15 atoms, 25 k-points, 6 steps) and 13 min (30 atoms, 64 k-points, 4 steps) on 16 vCPUs.", "r²SCAN+rVV10 single point with band energies, 4 runs (30 atoms, spin-polarised): from 2.1 min (9 k-points, bands at 8 k-points) to 11 min (64 k-points, bands at 42 k-points) on 16 vCPUs (Intel Xeon), summing to 28 min.", "r²SCAN+rVV10 single point with band energies, 2 runs (30 atoms, 64 k-points, spin-polarised): 8.6 min (bands at 24 k-points) and 10 min (bands at 42 k-points) on 32 vCPUs (Intel Xeon).", "r²SCAN+rVV10+SOC single point with band energies (30 atoms, 9 k-points, bands at 8 k-points): 8.5 min on 16 vCPUs (AMD EPYC).", "Together these used 27 vCPU-hours."]}}